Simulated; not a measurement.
{"property": "how strain changes a hop's barrier", "host": "zinc-blende BN", "formula": "BN", "defect": "C on a site of N paired with a vacancy of N", "symbol": "C_N–v_N", "method": "Plane-wave PAW DFT, in a supercell of 256 sites with one k-point away from Γ, Gaussian smearing of 0.01 eV and no symmetry, at 0 K and without vibrations, dispersion or spin–orbit coupling. The starts are the lowest form and the highest saddle of the lowest path for long-range travel that a search with elastic bands had found in r²SCAN, without strain and with an older build. That path keeps the vacancy within 3.7 Å of the guest. r²SCAN relaxed the atoms to 0.005 eV/Å without strain, and to 0.01 at each strain of the series. The saddle, to twice those forces, came from a minimum-mode search that tested its curvature and order once but not its ends, and was mostly followed by relaxations across that mode and our own Newton steps along it. HSE06 and PBEsol each moved the atoms again, without strain. Each method has its own lattice and elastic constants, and its cutoff's middle is 570 eV in r²SCAN, 510 eV in HSE06 and 510 eV in PBEsol. Each relaxed cell was searched for lower electronic states. A strained one starts from the unstrained structure and magnetic order, so another form may come lower under strain. Dipoles come from the stress less the perfect supercell's, averaged over the defect's own symmetry.", "known_error": "This kind missed its check against measurements. The main methods missed five measured migration volumes, all small, by 93% of their mean size on average. Only one was in a host with a gap, germanium, where r²SCAN has the right sign but over twice the size. No saddle's anisotropy was checked. A migration volume can depend on the supercell's size, mostly in oxides and Ge. In r²SCAN a larger supercell changed 13 of 77 migration volumes by over 10% and 0.5 Å³, with a median of 19% among those. Ten of them were among the 32 in oxides, and two among the five in Ge.", "definitions": "Strain and stress are positive in tension. The conventional cell's a lies along x and its b in the plane of x and y, and tensors are listed as xx, yy, zz, yz, xz and xy. The elastic dipole is minus the formation energy's slope in the strain, with the atoms' chemical potentials fixed. The relaxation volume is that energy's slope in the pressure, where 1 Å³ is 6.24 meV/GPa. It's the crystal's change of volume at a fixed number of sites. An atom's listed neighbours are only its nearest, and may leave out bonds that are over about a tenth longer. So these volumes and the series leave out the new site that a vacancy's atom may take elsewhere, which its formation volume and enthalpy would include. The barrier is the saddle's energy over the lowest form's, which needn't lie beside it, and leaves out the defect's formation. The migration dipole is the saddle's less the mean over the lowest form's orientations, and a positive migration volume means that pressure raises the barrier. Under biaxial strain the crystal is a film on the named plane with a free face, and under uniaxial stress a bar along the named direction with free sides, both by linear elasticity. Slopes are for the printed orientation under each equivalent plane or direction. The series takes at each sign the one that lowers the energy most, as if the defect could turn, and does so for the form and the saddle separately, so it gives the easiest copy of this hop, which needn't be enough for long-range travel. The barrier's slopes hold only while a strain splits the lowest form's orientations by less than kT.", "notes": ["This charge needn't be the stable one at a given Fermi level.", "The series changes the barrier by more than the margin at which the search met another saddle on this path and another form. No such rival was strained, so at the larger strains this needn't be the barrier to travel."], "host_crystal": {"space_group": "F-43m", "a_b_c_Å": {"r²SCAN": [3.61, 3.61, 3.61], "HSE06": [3.596, 3.596, 3.596], "PBEsol": [3.606, 3.606, 3.606]}, "volume_per_atom_Å3": {"r²SCAN": 5.88, "HSE06": 5.81, "PBEsol": 5.86}, "bulk_modulus_GPa": {"r²SCAN": 390, "HSE06": 404, "PBEsol": 386}, "elastic_constants_in_r²SCAN_GPa": {"C11": 823, "C12": 174, "C44": 467}, "band_gap_eV": {"r²SCAN": 5.0, "HSE06": 5.8, "PBEsol": 4.29}, "gap_under_pressure_meV_per_GPa": {"r²SCAN": 3.3, "HSE06": 3.3, "PBEsol": 2.7}}, "lowest_form": {"charge": 0, "net_spin_μB": 0, "structure_in_r²SCAN": {"point_group_within_0.04_Å": "m", "in_words": "One C has 4 B at 1.51 to 1.58 Å, and lies on a site of N, which in the perfect crystal has 4 neighbours at a mean 1.56 Å. A site of N, which in the perfect crystal has 4 neighbours at a mean 1.56 Å, is empty, with 4 B at 1.61 to 1.73 Å from its middle.", "nearest_atoms_Å": ["C -0.89 -0.89 0.00", "B -0.10 -0.10 1.01", "B -0.01 -1.81 -0.89", "B -1.81 -0.01 -0.89", "B -1.81 -1.81 0.91", "B 1.82 1.82 0.92", "B 1.84 -0.05 -0.95", "B -0.05 1.84 -0.95"]}, "Bader_charges_and_volumes_in_r²SCAN": "C -2.65 e and 11.5 Å³; the perfect host's B +2.26 e and 1.5 Å³; the perfect host's N -2.26 e and 10.3 Å³", "elastic_dipole_eV": {"r²SCAN": [1.5, 1.5, 3.6, -1.3, -1.3, 0.0], "HSE06": [1.3, 1.3, 3.4, -1.4, -1.4, 0.0], "PBEsol": [1.0, 1.0, 3.0, -1.1, -1.1, -0.1]}, "relaxation_volume_Å3": {"r²SCAN": 0.9, "HSE06": 0.8, "PBEsol": 0.7}}, "saddle": {"charge": 0, "net_spin_μB": 0, "structure_in_r²SCAN": {"point_group_within_0.04_Å": "1", "in_words": "One C has 4 B at 1.51 to 1.61 Å, and lies on a site of N, which in the perfect crystal has 4 neighbours at a mean 1.56 Å. One B has 3 N at 1.44 to 1.58 Å, and lies 0.49 Å from a site of B, which in the perfect crystal has 4 neighbours at a mean 1.56 Å. One N lies between the sites, with 1 B at 1.44 Å and 2 B at 1.64 to 1.67 Å. A site of N, which in the perfect crystal has 4 neighbours at a mean 1.56 Å, is empty, with 1 B at 1.62 Å, 2 B at 1.77 to 1.88 Å and 1 B at 2.04 Å from its middle. A site of N, which in the perfect crystal has 4 neighbours at a mean 1.56 Å, is empty, with 1 B at 1.34 Å, 2 B at 1.54 to 1.62 Å and 1 B at 1.77 Å from its middle. The host's other largest moves are B by 0.32 Å.", "nearest_atoms_Å": ["C 0.15 -0.68 -2.21", "B -0.90 -0.11 0.78", "N 0.43 0.40 0.56", "B 1.22 0.04 -1.42", "B -0.89 -1.51 2.13", "B -0.76 -1.59 -1.33", "B -0.72 0.20 -3.16", "N -1.70 -0.74 -0.41", "N -1.74 1.07 1.41", "B 1.07 -1.60 -3.15", "B 1.12 0.36 2.08", "B 1.11 1.89 0.57", "B 1.21 -1.67 0.28", "B -0.95 2.17 -1.54"]}, "Bader_charges_and_volumes_in_r²SCAN": "C -2.62 e and 11.7 Å³; B +1.76 e and 2.8 Å³; N -2.08 e and 11.4 Å³", "elastic_dipole_eV": {"r²SCAN": [36.0, 2.1, 0.0, 8.9, -7.6, 3.2], "HSE06": [35.9, 1.6, -0.5, 8.6, -7.5, 3.5], "PBEsol": [33.0, 0.7, -1.5, 7.3, -6.8, 4.1]}, "relaxation_volume_Å3": {"r²SCAN": 5.2, "HSE06": 4.9, "PBEsol": 4.5}}, "hop": {"largest_moves_between_its_ends": "N by (0.0, -1.8, 1.8) Å", "barrier_eV": {"r²SCAN": 7.31, "HSE06": 7.38, "PBEsol": 7.07}, "migration_dipole_eV": {"r²SCAN": [33.8, -0.1, -2.2, 8.9, -7.6, 3.2], "HSE06": [33.8, -0.4, -2.5, 8.6, -7.5, 3.5], "PBEsol": [31.4, -1.0, -3.2, 7.3, -6.8, 4.1]}, "migration_volume_Å3": {"r²SCAN": 4.3, "HSE06": 4.1, "PBEsol": 3.8}, "slopes_of_the_barrier": {"meV_per_%_of_biaxial_strain": {"(0 0 1)": {"r²SCAN": -346, "HSE06": -345, "PBEsol": -318}, "(0 1 0)": {"r²SCAN": -316, "HSE06": -315, "PBEsol": -286}, "(1 0 0)": {"r²SCAN": 165, "HSE06": 178, "PBEsol": 185}}, "meV_per_%_of_strain_under_uniaxial_stress": {"[1 1 0]": {"r²SCAN": -205, "HSE06": -209, "PBEsol": -202}, "[1 -1 0]": {"r²SCAN": -143, "HSE06": -140, "PBEsol": -120}, "[1 0 -1]": {"r²SCAN": -235, "HSE06": -233, "PBEsol": -212}, "[0 1 1]": {"r²SCAN": -6, "HSE06": 4, "PBEsol": 22}, "[0 1 -1]": {"r²SCAN": 172, "HSE06": 175, "PBEsol": 165}, "[1 0 1]": {"r²SCAN": -83, "HSE06": -85, "PBEsol": -77}}}, "classical_rates_with_an_assumed_prefactor_of_1e13_per_s": {"at_400_°C": {"log10_of_hops_per_s": {"r²SCAN": -41.7, "HSE06": -42.2, "PBEsol": -39.9}, "factor_at_1_GPa_of_pressure": {"r²SCAN": 0.63, "HSE06": 0.64, "PBEsol": 0.67}, "range_of_the_methods_in_decades": 2.3}}}, "agreement_of_the_methods": "Each of the defect's volumes and slopes has 3 methods. Of the 12 that aren't close to zero, they differ on the sign of 1 (the uniaxial slope for the barrier on [0 1 1]), and their range is a median 10% of the largest size.", "series_in_r²SCAN": {"hydrostatic_pressure": {"volume_change_%": [-1.5, 0.0, 1.5], "pressure_GPa": [6.04, 0.0, -5.69], "lowest_form": {"change_in_formation_energy_meV": [28, 0, -38], "mean_distance_from_C_to_its_4_nearest_B_Å": [1.543, 1.55, 1.556], "mean_distance_from_an_empty_site_of_N_to_its_neighbours_Å": [1.639, 1.656, 1.672]}, "saddle": {"change_in_formation_energy_meV": [184, 0, -197], "mean_distance_from_C_to_its_4_nearest_B_Å": [1.552, 1.559, 1.565], "mean_distance_from_an_empty_site_of_N_to_its_neighbours_less_any_that_has_left_its_site_Å": [1.683, 1.696, 1.71]}, "barrier_eV": [7.463, 7.307, 7.148]}, "biaxial_strain_on_(0 0 1)_unless_another_is_named": {"strain_%": [-2.0, -1.0, 0.0, 1.0, 2.0], "stress_GPa": [-19.91, -9.59, 0.0, 8.9, 17.17], "volume_change_per_unit_strain": 1.58, "lowest_form": {"plane": ["(0 0 1)", "(0 0 1)", null, "(0 1 0)", "(0 1 0)"], "change_in_formation_energy_meV": [-21, 3, 0, -55, -131], "mean_distance_from_C_to_its_4_nearest_B_Å": [1.537, 1.544, 1.55, 1.557, 1.565], "mean_distance_from_an_empty_site_of_N_to_its_neighbours_Å": [1.621, 1.638, 1.656, 1.673, 1.69]}, "saddle": {"plane": ["(1 0 0)", "(1 0 0)", null, "(0 0 1)", "(0 0 1)"], "change_in_formation_energy_meV": [-396, -164, 0, -390, -793], "mean_distance_from_C_to_its_4_nearest_B_Å": [1.547, 1.553, 1.559, 1.566, 1.574], "mean_distance_from_an_empty_site_of_N_to_its_neighbours_less_any_that_has_left_its_site_Å": [1.665, 1.68, 1.696, 1.712, 1.726]}, "barrier_eV": [6.933, 7.14, 7.307, 6.973, 6.645]}, "uniaxial_stress_along_[1 1 0]_unless_another_is_named": {"strain_%": [-1.0, 0.0, 1.0], "stress_GPa": [-9.6, 0.0, 8.99], "volume_change_per_unit_strain": 0.79, "lowest_form": {"direction": ["[1 1 0]", null, "[1 0 -1]"], "change_in_formation_energy_meV": [-1, 0, -42], "mean_distance_from_C_to_its_4_nearest_B_Å": [1.548, 1.55, 1.553], "mean_distance_from_an_empty_site_of_N_to_its_neighbours_Å": [1.647, 1.656, 1.665]}, "saddle": {"direction": ["[0 1 -1]", null, "[1 0 -1]"], "change_in_formation_energy_meV": [-166, 0, -253], "mean_distance_from_C_to_its_4_nearest_B_Å": [1.555, 1.559, 1.563], "mean_distance_from_an_empty_site_of_N_to_its_neighbours_less_any_that_has_left_its_site_Å": [1.69, 1.696, 1.702]}, "barrier_eV": [7.142, 7.307, 7.096]}}, "run_times": ["r²SCAN relaxation and search for lower states of the perfect supercell, in the DFT code (256 atoms): 100 s on 8 vCPUs (AMD EPYC).", "r²SCAN relaxation and search for lower states, in the DFT code (255 atoms): 253 s on 8 vCPUs (Intel Xeon).", "r²SCAN relaxations and searches for lower states under strain of the perfect supercell, in the DFT code, 7 runs (256 atoms): 153 to 431 s each on 8 vCPUs (AMD EPYC).", "r²SCAN relaxations and searches for lower states under strain, in the DFT code (255 atoms): 2,041 s on 8 vCPUs (Intel Xeon).", "r²SCAN saddle search and search for lower states, in the DFT code (255 atoms): 1,511 s on 8 vCPUs (Intel Xeon).", "r²SCAN saddle searches and searches for lower states under strain, in the DFT code (255 atoms): 1,635 s on 8 vCPUs (AMD EPYC 9755).", "HSE06 relaxation and search for lower states of the perfect supercell, in the DFT code (256 atoms): 29 s on one H200.", "HSE06 relaxation and search for lower states, in the DFT code (255 atoms): 29 s on one H100.", "HSE06 saddle search and search for lower states, in the DFT code (255 atoms): 30 s on one H100.", "PBEsol relaxation and search for lower states of the perfect supercell, in the DFT code (256 atoms): 63 s on 8 vCPUs (AMD EPYC).", "PBEsol relaxation and search for lower states, in the DFT code (255 atoms): 113 s on 8 vCPUs (AMD EPYC 9755).", "PBEsol saddle search and search for lower states, in the DFT code (255 atoms): 154 s on 8 vCPUs (Intel Xeon)."]}